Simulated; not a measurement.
{"formula": "C18H17N3O", "space_group": "P2_1/m", "property": "Bader charges", "method": {"name": "r²SCAN+rVV10, with Bader's analysis of the density", "program": "our DFT code", "known_error": "In our tests on over 100 crystals, our DFT code's and VASP's mean charges of an element differed by 0.01 e in the median, and by about 0.3 e at most, in perchlorates, where our DFT code's match a calculation with all the electrons."}, "notes": ["Sites are numbered by element in the order of the structure's list, and are given only where an element's atoms differ by 0.05 e or more.", "A Bader charge is not an oxidation state: in a salt it's usually smaller, and in an alloy it also counts how the atoms share the space.", "Our own script averages the atoms' charges, and gives any maximum of the density on a bond between two like atoms of a non-metal or metalloid to those atoms.", "The remaining notes are on the crystal's structure and ground state.", "In a crystal of molecules, the gap in r²SCAN+rVV10 was typically 35 to 45% narrower than by G₀W₀ in our tests."], "structure": {"cell": {"a": 7.257, "b": 13.229, "c": 7.834, "beta": 103.89}, "sites": [["C", "2e", 0.0971, 0.25, 0.0206], ["C", "2e", 0.2063, 0.25, 0.1986], ["C", "2e", 0.8034, 0.25, 0.1162], ["C", "2e", 0.8149, 0.25, 0.4396], ["C", "2e", 0.9026, 0.25, 0.9824], ["C", "2e", 0.9069, 0.25, 0.2879], ["C", "4f", 0.0481, 0.0055, 0.2278], ["C", "4f", 0.0904, 0.0578, 0.7337], ["C", "4f", 0.1376, 0.6557, 0.447], ["C", "4f", 0.2375, 0.5131, 0.3056], ["C", "4f", 0.2844, 0.5956, 0.4174], ["C", "4f", 0.2962, 0.0422, 0.8186], ["H", "2e", 0.1687, 0.25, 0.4527], ["H", "2e", 0.1729, 0.25, 0.9173], ["H", "2e", 0.6499, 0.25, 0.0891], ["H", "2e", 0.6624, 0.25, 0.3839], ["H", "2e", 0.8232, 0.25, 0.8462], ["H", "4f", 0.0061, 0.0679, 0.1376], ["H", "4f", 0.3306, 0.5379, 0.8385], ["H", "4f", 0.3467, 0.0362, 0.279], ["H", "4f", 0.3321, 0.0788, 0.948], ["H", "4f", 0.3839, 0.0765, 0.7393], ["H", "4f", 0.4304, 0.6144, 0.4805], ["O", "2e", 0.3827, 0.25, 0.2475], ["N", "2e", 0.0988, 0.25, 0.3233], ["N", "4f", 0.0451, 0.1366, 0.6246]], "relaxed_in": "r²SCAN+rVV10", "starting_structure": "a measured one from the Crystallography Open Database"}, "values": {"mean_charges_e": {"C": 0.21, "H": 0.09, "O": -1.27, "N": -1.31}, "charges_of_unlike_sites_e": {"C1": -0.05, "C2": 1.37, "C3": -0.01, "C4": 0.03, "C5": -0.05, "C6": 0.46, "C7": -0.03, "C8": 0.57, "C9": 0.56, "C10": -0.04, "C11": -0.04, "C12": -0.02, "H1": 0.5, "H2": 0.09, "H3": 0.1, "H4": 0.12, "H5": 0.07, "H6": 0.07, "H7": 0.03, "H8": 0.07, "H9": 0.04, "H10": 0.03, "H11": 0.07}, "mean_basin_volumes_Å3": {"C": 9.8, "H": 6.4, "O": 20.6, "N": 14.0}}, "ground_state": {"method": "r²SCAN+rVV10", "program": "our DFT code", "energy_above_hull_meV_per_atom": 167, "magnetic_order": "none"}, "notes_on_the_results": {"notes": ["The basins leave out 4% of the cell, where the density is under 0.001 electrons per bohr³.", "The remaining notes are on the crystal's structure and ground state.", "Its volume ends 6% smaller than in the measured structure from which it began. The calculation leaves out thermal and zero-point expansion."]}, "run_times": {"this_property": ["Our DFT code, r²SCAN+rVV10 single point with Bader charges (78 atoms, 60 k-points): 67 s on 16 vCPUs (Intel Xeon)."]}}